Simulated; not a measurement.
{"material": "Sb(0001) on B-ended ScB₂(0001) (aluminium diboride structure)", "family": "metal films on borides", "design": {"metal": "Sb(0001)", "substrate": "ScB2(0001):B"}, "interface": "Sb(0001) on B-ended ScB₂(0001) (aluminium diboride structure)", "metal_structure": "α-arsenic", "model": "A clean film on a clean face, at 0 K. It is strained to a common cell with at least six of its atoms to a layer, and never to a smaller one or a multiple of that, even where the two lattices match, so it usually meets the face at many different sites. The work of adhesion is the work to part them, or twice the metal's surface energy if that is less. The contact angle follows from it by the Young–Dupré equation.", "method": "r²SCAN+rVV10 with PAW at 450 eV, in the DFT code. The learned potential PET-MAD searched for the face's reconstruction and the film's placing, and DFT relaxed the lowest that it found, with the ceramic's lower half held and the film's outer layers rigid. There is no dipole correction. The metal's surface energy is for the film's own strain, by r²SCAN+rVV10, with its own PAW datasets and a smooth cutoff centred on 300 eV. The crystal was strained in the plane as the film is, and its planes' spacing was relaxed. A slab of eight such planes, with one cell in the plane and so no room to reconstruct, was relaxed, and counted from that crystal. With no strain that method gives 0.29 J/m², against 0.30 at 450 eV in the DFT code. Each material's crystal, the ceramic's surface energy and an insulator's band edges were calculated once beforehand, and aren't among this design's timed runs. The crystals and edges are from the DFT code, and a surface energy whose method isn't given above is from the DFT code.", "check_against_measurements": {"summary": "The work of adhesion was compared with published wetting, mostly read at second hand (Samsonov 1973, Passerone 2006 and 2007, and others). Nearly all is of liquid drops, whose works were divided by 0.78, the median ratio of the liquids' measured tensions to the calculated surface energies. On 18 pairs, changes were 1.21 J/m² off, against 1.36 for predicting none. All 18 were calculated to wet fully, though 13 were measured at over 90°, perhaps on oxidised faces. Each value is then twice the metal's surface energy, whatever the substrate. With one disputed pair, Cu on TiB₂, the method is no better than predicting no change. The height is unchecked. Those pairs are all on TiB₂, ZrB₂ and HfB₂, so the other borides are unchecked, as are films of Sb, Bi and compounds.", "properties": {"work of adhesion": {"bar": "missed, with an error in a change of 1.21 J/m² where at most 0.45 was allowed, and 55% of signs right where 80% were needed", "least_change_taken_as_resolved": "1.3 J/m²"}}}, "warnings": ["This face's ending names its highest atoms, or an ionic crystal's highest cation, which needn't make up its whole outer plane."], "caution": "Some of these results are doubtful; see the notes after them.", "work_of_adhesion_J_per_m2": 0.43, "work_to_part_J_per_m2": 1.53, "work_to_part_before_sides_relax_J_per_m2": 1.82, "work_to_part_by_PET_MAD_J_per_m2": 0.95, "given_back_as_sides_relax_J_per_m2": {"film": 0.2, "ceramic": 0.09}, "contact_angle_degrees": 0, "metal_surface_energy_J_per_m2": 0.21, "ceramic_surface_energy_mean_of_both_faces_J_per_m2": 3.67, "first_layer_above_highest_ceramic_atom_angstrom": 2.05, "first_layer_to_nearest_ceramic_atom": {"Sb–B": {"least_angstrom": 2.27, "mean_angstrom": 2.34, "film_atoms": 7, "film_atoms_near_the_least": 7, "near_means_within_angstrom": 0.35}, "Sb–Sc": {"least_angstrom": 3.55, "mean_angstrom": 3.94, "film_atoms": 7, "film_atoms_near_the_least": 3, "near_means_within_angstrom": 0.35}}, "in_the_top_angstrom_of_a_cell_of_the_bare_face": "2 B", "area_angstrom2": 102.4, "film_principal_strains": [-0.0502, -0.0502], "angle_as_laid_between_film_shortest_in_plane_bond_and_face_shortest_repeat_degrees": 10.9, "k_mesh": [3, 3, 1], "crystals": ["ScB₂ is indexed in P6/mmm, with a = 3.139 Å, c = 3.518 Å, as DFT relaxed it. It started from the Crystallography Open Database's entry 1510831, which PET-MAD relaxed first.", "Sb is indexed in R-3m, with a = 4.328 Å, c = 11.344 Å, as DFT relaxed it. It started from the Crystallography Open Database's entry 9009655, which PET-MAD relaxed first."], "structure_relaxed_by_PET_MAD": {"cell_angstrom": [[9.418, 5.438, 0.0], [-9.418, 5.438, 0.0], [0.0, 0.0, 31.338]], "elements": ["B", "B", "B", "B", "B", "B", "B", "B", "B", "B", "B", "B", "B", "B", "B", "B", "B", "B", "B", "B", "B", "B", "B", "B", "Sc", "Sc", "Sc", "Sc", "Sc", "Sc", "Sc", "Sc", "Sc", "Sc", "Sc", "Sc", "B", "B", "B", "B", "B", "B", "B", "B", "B", "B", "B", "B", "B", "B", "B", "B", "B", "B", "B", "B", "B", "B", "B", "B", "Sc", "Sc", "Sc", "Sc", "Sc", "Sc", "Sc", "Sc", "Sc", "Sc", "Sc", "Sc", "B", "B", "B", "B", "B", "B", "B", "B", "B", "B", "B", "B", "B", "B", "B", "B", "B", "B", "B", "B", "B", "B", "B", "B", "Sc", "Sc", "Sc", "Sc", "Sc", "Sc", "Sc", "Sc", "Sc", "Sc", "Sc", "Sc", "Sb", "Sb", "Sb", "Sb", "Sb", "Sb", "Sb", "Sb", "Sb", "Sb", "Sb", "Sb", "Sb", "Sb", "Sb", "Sb", "Sb", "Sb", "Sb", "Sb", "Sb", "Sb", "Sb", "Sb", "Sb", "Sb", "Sb", "Sb", "Sb", "Sb", "Sb", "Sb", "Sb", "Sb", "Sb", "Sb", "Sb", "Sb", "Sb", "Sb", "Sb", "Sb"], "positions_angstrom": [[3.118, 9.033, 14.292], [4.689, 6.368, 14.213], [-3.112, 3.599, 14.268], [-1.53, 6.345, 14.308], [7.849, 6.346, 14.178], [0.034, 3.619, 14.261], [1.567, 6.342, 14.31], [-0.009, 9.043, 14.24], [1.548, 0.894, 14.256], [3.127, 3.664, 14.311], [-4.708, 6.353, 14.29], [6.286, 3.666, 14.247], [-4.681, 4.539, 14.331], [-3.123, 1.824, 14.242], [-1.568, 4.538, 14.293], [-0.021, 7.268, 14.243], [-0.011, 1.789, 14.254], [1.57, 4.51, 14.24], [3.162, 7.271, 14.24], [-7.837, 4.508, 14.243], [3.135, 1.781, 14.337], [4.699, 4.548, 14.258], [-3.164, 7.28, 14.337], [7.84, 4.547, 14.227], [-6.272, 5.432, 12.598], [-4.704, 2.738, 12.562], [-3.132, 5.444, 12.613], [-1.584, 8.153, 12.562], [-1.558, 2.728, 12.54], [0.004, 5.439, 12.581], [1.568, 8.147, 12.565], [0.005, -0.01, 12.513], [1.581, 2.705, 12.572], [3.129, 5.443, 12.57], [4.7, 2.726, 12.6], [6.27, 5.447, 12.508], [-6.277, 3.625, 10.768], [4.704, 6.346, 10.756], [-3.138, 3.63, 10.765], [-1.57, 6.34, 10.771], [-1.567, 0.907, 10.746], [0.007, 3.626, 10.763], [1.57, 6.341, 10.766], [0.002, 9.054, 10.756], [1.579, 0.904, 10.762], [3.141, 3.622, 10.77], [-4.706, 6.342, 10.778], [6.276, 3.618, 10.761], [-4.706, 4.536, 10.775], [-3.14, 1.816, 10.754], [-1.57, 4.535, 10.768], [-0.001, 7.246, 10.765], [0.004, 1.813, 10.756], [1.57, 4.529, 10.767], [3.14, 7.25, 10.765], [-7.841, 4.528, 10.76], [3.144, 1.808, 10.775], [4.704, 4.526, 10.762], [-3.143, 7.246, 10.776], [7.848, 4.526, 10.752], [-6.279, 5.438, 9.002], [-4.709, 2.719, 9.002], [-3.139, 5.438, 9.002], [-1.57, 8.156, 9.002], [-1.57, 2.719, 9.002], [-0.0, 5.438, 9.002], [1.57, 8.156, 9.002], [0.0, 0.0, 9.002], [1.57, 2.719, 9.002], [3.139, 5.438, 9.002], [4.709, 2.719, 9.002], [6.279, 5.438, 9.002], [-6.278, 3.625, 7.219], [4.709, 6.344, 7.219], [-3.139, 3.625, 7.219], [-1.569, 6.344, 7.219], [-1.569, 0.907, 7.219], [0.0, 3.625, 7.219], [1.57, 6.344, 7.219], [0.0, 9.063, 7.219], [1.57, 0.907, 7.219], [3.14, 3.625, 7.219], [-4.709, 6.344, 7.219], [6.279, 3.625, 7.219], [-4.71, 4.531, 7.218], [6.278, 7.25, 7.218], [-1.57, 4.531, 7.218], [-0.001, 7.25, 7.218], [-0.001, 1.812, 7.218], [1.569, 4.531, 7.218], [3.139, 7.25, 7.218], [1.569, 9.969, 7.218], [3.139, 1.812, 7.218], [4.708, 4.531, 7.218], [-3.14, 7.25, 7.218], [7.848, 4.531, 7.218], [-6.279, 5.437, 5.5], [4.709, 8.156, 5.5], [-3.139, 5.437, 5.5], [-1.57, 8.156, 5.5], [-1.57, 2.718, 5.5], [0.0, 5.437, 5.5], [1.57, 8.156, 5.5], [-0.0, 10.875, 5.5], [1.57, 2.718, 5.5], [3.139, 5.437, 5.5], [-4.709, 8.156, 5.5], [6.279, 5.437, 5.5], [1.69, 6.481, 16.549], [4.286, 9.564, 16.516], [0.252, 10.586, 16.123], [-3.496, 10.999, 16.1], [7.035, 12.608, 16.502], [3.053, 13.474, 16.515], [8.268, 8.751, 16.334], [-0.103, 8.215, 17.952], [2.46, 11.082, 18.097], [-1.509, 11.909, 18.284], [4.123, 7.073, 17.955], [5.256, 14.275, 18.138], [10.502, 9.53, 18.021], [6.579, 10.343, 18.154], [3.451, 4.919, 20.547], [6.142, 8.026, 20.547], [2.105, 8.803, 20.547], [-1.931, 9.58, 20.547], [8.833, 11.134, 20.547], [4.796, 11.91, 20.547], [0.76, 12.687, 20.547], [1.657, 6.473, 22.057], [4.348, 9.58, 22.057], [0.311, 10.357, 22.057], [-3.725, 11.134, 22.057], [7.039, 12.687, 22.057], [3.002, 13.464, 22.057], [8.384, 8.803, 22.057], [-0.137, 8.026, 24.328], [2.554, 11.134, 24.328], [-1.482, 11.91, 24.328], [3.899, 7.25, 24.328], [5.245, 14.241, 24.328], [10.627, 9.58, 24.328], [6.59, 10.357, 24.328], [3.451, 4.919, 25.838], [6.142, 8.026, 25.838], [2.105, 8.803, 25.838], [-1.931, 9.58, 25.838], [8.833, 11.134, 25.838], [4.796, 11.91, 25.838], [0.76, 12.687, 25.838]]}, "structure_relaxed_by_DFT": {"cell_angstrom": [[9.418, 5.438, 0.0], [-9.418, 5.438, 0.0], [0.0, 0.0, 31.338]], "elements": ["B", "B", "B", "B", "B", "B", "B", "B", "B", "B", "B", "B", "B", "B", "B", "B", "B", "B", "B", "B", "B", "B", "B", "B", "Sc", "Sc", "Sc", "Sc", "Sc", "Sc", "Sc", "Sc", "Sc", "Sc", "Sc", "Sc", "B", "B", "B", "B", "B", "B", "B", "B", "B", "B", "B", "B", "B", "B", "B", "B", "B", "B", "B", "B", "B", "B", "B", "B", "Sc", "Sc", "Sc", "Sc", "Sc", "Sc", "Sc", "Sc", "Sc", "Sc", "Sc", "Sc", "B", "B", "B", "B", "B", "B", "B", "B", "B", "B", "B", "B", "B", "B", "B", "B", "B", "B", "B", "B", "B", "B", "B", "B", "Sc", "Sc", "Sc", "Sc", "Sc", "Sc", "Sc", "Sc", "Sc", "Sc", "Sc", "Sc", "Sb", "Sb", "Sb", "Sb", "Sb", "Sb", "Sb", "Sb", "Sb", "Sb", "Sb", "Sb", "Sb", "Sb", "Sb", "Sb", "Sb", "Sb", "Sb", "Sb", "Sb", "Sb", "Sb", "Sb", "Sb", "Sb", "Sb", "Sb", "Sb", "Sb", "Sb", "Sb", "Sb", "Sb", "Sb", "Sb", "Sb", "Sb", "Sb", "Sb", "Sb", "Sb"], "positions_angstrom": [[3.125, 9.034, 14.226], [4.691, 6.369, 14.15], [-3.109, 3.607, 14.207], [-1.54, 6.348, 14.237], [7.85, 6.344, 14.134], [0.04, 3.625, 14.177], [1.559, 6.339, 14.234], [-0.014, 9.041, 14.169], [1.551, 0.891, 14.188], [3.126, 3.661, 14.228], [-4.71, 6.352, 14.214], [6.272, 3.661, 14.179], [-4.678, 4.548, 14.252], [-3.122, 1.823, 14.17], [-1.558, 4.545, 14.205], [-0.021, 7.262, 14.184], [-0.003, 1.793, 14.193], [1.573, 4.514, 14.175], [3.155, 7.271, 14.185], [-7.843, 4.506, 14.178], [3.14, 1.775, 14.245], [4.693, 4.548, 14.164], [-3.179, 7.275, 14.246], [7.837, 4.544, 14.167], [-6.276, 5.426, 12.566], [-4.703, 2.735, 12.539], [-3.13, 5.443, 12.577], [-1.585, 8.155, 12.536], [-1.557, 2.722, 12.496], [0.006, 5.438, 12.542], [1.564, 8.146, 12.536], [-0.001, -0.011, 12.479], [1.58, 2.709, 12.541], [3.128, 5.449, 12.532], [4.698, 2.727, 12.558], [6.273, 5.45, 12.466], [-6.278, 3.627, 10.755], [4.706, 6.348, 10.746], [-3.141, 3.633, 10.754], [-1.572, 6.344, 10.756], [-1.569, 0.909, 10.744], [0.003, 3.627, 10.748], [1.568, 6.345, 10.751], [-0.0, 9.059, 10.746], [1.577, 0.906, 10.753], [3.139, 3.624, 10.755], [-4.708, 6.344, 10.762], [6.274, 3.62, 10.751], [-4.707, 4.536, 10.762], [-3.143, 1.818, 10.742], [-1.57, 4.536, 10.754], [-0.002, 7.248, 10.753], [0.005, 1.817, 10.745], [1.57, 4.531, 10.753], [3.138, 7.254, 10.753], [-7.845, 4.529, 10.75], [3.142, 1.811, 10.76], [4.703, 4.53, 10.748], [-3.143, 7.249, 10.76], [7.849, 4.527, 10.742], [-6.279, 5.438, 9.002], [-4.709, 2.719, 9.002], [-3.139, 5.438, 9.002], [-1.57, 8.156, 9.002], [-1.57, 2.719, 9.002], [0.0, 5.438, 9.002], [1.57, 8.156, 9.002], [0.0, 0.0, 9.002], [1.57, 2.719, 9.002], [3.139, 5.438, 9.002], [4.709, 2.719, 9.002], [6.279, 5.438, 9.002], [-6.278, 3.625, 7.219], [4.709, 6.344, 7.219], [-3.139, 3.625, 7.219], [-1.569, 6.344, 7.219], [-1.569, 0.907, 7.219], [0.0, 3.625, 7.219], [1.57, 6.344, 7.219], [0.0, 9.063, 7.219], [1.57, 0.907, 7.219], [3.14, 3.625, 7.219], [-4.709, 6.344, 7.219], [6.279, 3.625, 7.219], [-4.71, 4.531, 7.218], [6.278, 7.25, 7.218], [-1.57, 4.531, 7.218], [-0.001, 7.25, 7.218], [-0.001, 1.812, 7.218], [1.569, 4.531, 7.218], [3.139, 7.25, 7.218], [1.569, 9.969, 7.218], [3.139, 1.812, 7.218], [4.708, 4.531, 7.218], [-3.14, 7.25, 7.218], [7.848, 4.531, 7.218], [-6.279, 5.437, 5.5], [4.709, 8.156, 5.5], [-3.139, 5.437, 5.5], [-1.57, 8.156, 5.5], [-1.57, 2.718, 5.5], [0.0, 5.437, 5.5], [1.57, 8.156, 5.5], [0.0, 10.875, 5.5], [1.57, 2.718, 5.5], [3.139, 5.437, 5.5], [-4.709, 8.156, 5.5], [6.279, 5.437, 5.5], [1.721, 6.471, 16.49], [4.322, 9.514, 16.463], [0.295, 10.592, 16.07], [-3.469, 10.927, 15.998], [7.085, 12.635, 16.422], [3.017, 13.458, 16.438], [8.202, 8.711, 16.203], [-0.048, 8.226, 17.904], [2.487, 11.05, 18.021], [-1.561, 11.882, 18.188], [4.179, 7.012, 17.91], [5.235, 14.259, 18.028], [10.449, 9.521, 17.905], [6.608, 10.364, 18.041], [3.455, 4.914, 20.512], [6.146, 8.021, 20.512], [2.109, 8.798, 20.512], [-1.927, 9.575, 20.512], [8.837, 11.128, 20.512], [4.8, 11.905, 20.512], [0.764, 12.682, 20.512], [1.661, 6.468, 22.022], [4.352, 9.575, 22.022], [0.315, 10.352, 22.022], [-3.721, 11.128, 22.022], [7.043, 12.682, 22.022], [3.006, 13.459, 22.022], [8.388, 8.798, 22.022], [-0.133, 8.021, 24.294], [2.558, 11.128, 24.294], [-1.479, 11.905, 24.294], [3.903, 7.244, 24.294], [5.249, 14.236, 24.294], [10.63, 9.575, 24.294], [6.594, 10.352, 24.294], [3.455, 4.914, 25.804], [6.146, 8.021, 25.804], [2.109, 8.798, 25.804], [-1.927, 9.575, 25.804], [8.837, 11.128, 25.804], [4.8, 11.905, 25.804], [0.764, 12.682, 25.804]]}, "work_of_adhesion_is_capped": "The calculated work to part is larger than the metal's own work of cohesion, so the work of adhesion is the latter. The work to part is the interface's, and a margin of under about 0.1 J/m² doesn't settle which would break first.", "notes_on_the_results": {"warnings": ["To fit the cell, the film's area is reduced by over 5%. The metal's surface energy is that strained film's. The comparison with measurements used unstrained ones, so it doesn't test this one.", "The work to part, the contact angle and any cap on the work of adhesion are the strained film's too. A thick film or a drop would shed the strain, and its values would need a less strained cell."]}, "run_times": ["search of a film's placings with PET-MAD (150 atoms): 72 s on 16 vCPUs (AMD EPYC).", "r²SCAN+rVV10 relaxation of a slab, 5 runs (42 to 150 atoms): 32 to 457 s each on 16 vCPUs (AMD EPYC, Intel Xeon).", "r²SCAN+rVV10 relaxation of a metal's crystal and slab, 2 runs (8 atoms): 34 to 48 s each on 16 vCPUs (Intel Xeon)."]}